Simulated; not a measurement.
{"formula": "La3Pt2B2N3", "space_group": "I4/mmm", "property": "electric field gradients and quadrupole couplings", "method": {"name": "r²SCAN", "program": "dft", "known_error": "In our tests on 74 crystals, 83 quadrupole couplings of various elements lay typically 10% from the measured ones, and within 25% four times in five, though small ones can be far off."}, "notes": ["The gradients are for atoms at rest. Vzz is the tensor's principal value of largest size. A coupling is the size of eQVzz/h, for the isotope's tabulated quadrupole moment Q (Stone, IAEA, INDC(NDS)-0833, 2021). A site's number counts its element's sites in the structure's order.", "Spin–orbit coupling is left out, which can move the gradients at and beside Pt. In our tests it moved some heavy elements' by next to nothing, and Bi's in Bi₂Se₃ by over half."], "structure": {"cell": {"a": 3.821, "c": 20.968}, "sites": [["La", "2a", 0, 0, 0], ["La", "4e", 0, 0, 0.3766], ["Pt", "4d", 0, 0.5, 0.25], ["B", "4e", 0, 0, 0.1891], ["N", "2b", 0, 0, 0.5], ["N", "4e", 0, 0, 0.1206]], "relaxed_in": "r²SCAN", "starting_structure": "a guess, made by putting other elements into a known structure and scaling its cell"}, "values": {"sites": {"La1": {"Vzz_1e21_V_per_m2": -3.65, "asymmetry": 0.0, "isotope": "139La", "quadrupole_coupling_size_MHz": 18.2, "highest_NQR_line_MHz": 3.89}, "La2": {"Vzz_1e21_V_per_m2": -8.28, "asymmetry": 0.0, "isotope": "139La", "quadrupole_coupling_size_MHz": 41.3, "highest_NQR_line_MHz": 8.84}, "Pt": {"Vzz_1e21_V_per_m2": null}, "B": {"Vzz_1e21_V_per_m2": -1.73, "asymmetry": 0.0, "Vzz_axis": "along c (towards a neighbouring N)", "isotope": "11B", "quadrupole_coupling_size_MHz": 1.7, "highest_NQR_line_MHz": 0.848}, "N1": {"Vzz_1e21_V_per_m2": -0.47, "asymmetry": 0.0, "isotope": "14N", "quadrupole_coupling_size_MHz": 0.234, "highest_NQR_line_MHz": 0.176}, "N2": {"Vzz_1e21_V_per_m2": -1.64, "asymmetry": 0.0, "isotope": "14N", "quadrupole_coupling_size_MHz": 0.809, "highest_NQR_line_MHz": 0.607}}}, "ground_state": {"method": "r²SCAN", "program": "dft", "energy_above_hull_meV_per_atom": 94, "magnetic_order": "none"}, "notes_on_the_results": {"notes": ["In 10²¹ V/m², Vzz comes out as +16.1 (asymmetry 0.00) at Pt. That isn't given as a value, since it's what is left of large parts that cancel, on which our codes have disagreed.", "By Löwdin's projections, B's p orbital along the axis of Vzz holds 0.87 electrons, and the two across it 0.81 each on average. These counts move charge from anions to cations, so they compare only between sites with like neighbours, and to about 0.03 electron. In our tests an imbalance of under 0.2 electron followed the gradient poorly.", "At La1, La2, N1 and N2, a coarser mesh of k-points may change the gradient by up to a quarter, or by 0.04 × 10²¹ V/m² where it is small."]}, "run_times": {"this_property": ["r²SCAN single point with electric field gradients (10 atoms, 2,700 k-points): 14 s on 16 vCPUs (AMD EPYC).", "r²SCAN single point with electric field gradients (10 atoms, 1,152 k-points): 30 s on 4 vCPUs (AMD EPYC).", "r²SCAN single point (10 atoms, 675 k-points): 21 s on 4 vCPUs (AMD EPYC).", "Together these used 7.1 vCPU-minutes."]}}